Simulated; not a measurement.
{"material": "amorphous SiO₂/largely crystalline HfO₂ with an oxide layer of Th", "family": "dipole layers between amorphous silica and largely crystalline hafnia", "design": {"dopant": "Th", "codopant": null, "share": 50}, "added_cations_1e14_per_cm2": {"Th": 7.26}, "method": "Learned potentials made this structure. NEP89 quenched the two films, and PET-MAD relaxed them, and then, with every mass set to 25 u, melted the middle of the stack at 5000 K, held it at 3200 K for 4.5 ps, cooled it to 1400 K in 9 ps and then to 100 K, and relaxed it. r²SCAN at 500 eV (PAW, Γ point, dipole correction) then relaxed it for up to 12 steps, towards 0.12 eV/Å. Atoms tagged 0 stayed where the potentials put them, and those tagged 2 moved as one body. The undoped stacks' and crystalline oxides' values were calculated beforehand in the DFT code, with the same PAW files. A threshold shift is the vacuum step of a blank, which is the same stack with a layer of HfO₂, less this stack's.", "check_against_measurements": "This method missed its check: for six elements, differences between mean shifts were 0.32 V off, where 0.25 was allowed and predicting no change gives 0.44. That supports a large change's direction, and not its size. The other quantities are unchecked. No measured shift was compared for Th.", "limits": "There is no silicon channel, gate metal or fixed charge, and the layer was put at the interface by hand. The potentials have no explicit long-range electrostatics. PET-MAD's energies favour large dipoles more than r²SCAN's do, so it probably exaggerates differences between layers. The slab's free faces can set its gap. The melt's height is fixed by an assumed volume for each oxide, which the added thickness mostly repeats.", "note": "This is one small glass. Its step scatters from glass to glass by 0.6 to 1.2 V, depending on the layer, so only the mean of many is a prediction. A state's shares are as the DFT code divides it among the atoms, and another division would give other shares.", "zero_of_the_shifts": "The blank only adds HfO₂ to HfO₂, which should shift nothing, yet its vacuum step lies 0.26 ± 0.05 V from that of the stack with no layer, for an unknown cause. So the zero of these shifts is unsure by about that much, and those from the blank were mostly more negative than the measured ones.", "threshold_shift_of_all_cells_V": {"mean": -0.469, "standard_error": 0.066, "cells": 127, "mean_from_the_stack_with_no_layer": -0.197}, "r2SCAN": {"vacuum_step_hafnia_less_silica_eV": -0.653, "slab_gap_eV": 4.229, "highest_filled_state_shares": {"O": 0.95, "Si": 0.0, "Hf": 0.05, "Th": 0.0}, "lowest_empty_state_shares": {"O": 0.45, "Si": 0.02, "Hf": 0.13, "Th": 0.39}, "threshold_shift_V": -1.201, "largest_force_left_eV_per_angstrom": 0.119, "dopants": {"Th": {"effective_coordination_number": 5.64, "oxygen_bond_angstrom": 2.326, "share_of_its_oxygens_on_Si": 0.43, "share_of_its_oxygens_on_Hf": 0.46}}, "Si_O_Si_bridges": 42, "oxygens_on_one_Si": 12, "O_O_bonds": 0}, "structure_from_the_learned_potentials": {"cell_angstrom": [10.5, 10.5, 30.0], "elements": "O O O O O O O O O O Si O O Si O Si O Si Si Si O O Si O Si Si O O O O O O O O O Si Si Si Si O O O O Si Si Si Si O O O O O O Si O Si Si Si O Si Si O O O Si O O O O O O O Hf O O Hf O O O Hf Hf O Hf O Hf Hf Hf Hf O Hf O O Hf O O O Hf Hf Hf O O O O O O O O O O O O Hf Hf O Hf Hf O O O Hf O O Hf O O O O O Hf O O O O O O Hf O O Hf O O O O Hf O Th Th Th Th Th O O O O O O O O O O O O Th O Th O Th O", "tags": "000000101001100110010111001110000001011111110011010100101011101010111111111211222211112211212122112222211112221211221211111121212122122122112222111111111111111111111111", "positions_angstrom": [[5.554, 1.892, 6.388], [6.562, 4.452, 5.88], [10.26, 9.547, 7.826], [0.335, 1.472, 8.944], [4.855, 10.169, 7.753], [3.696, 0.195, 5.412], [2.78, 1.35, 18.625], [0.95, 10.071, 5.499], [1.753, 8.825, 12.737], [6.982, 8.707, 7.854], [5.445, 3.518, 6.683], [2.811, 5.235, 12.388], [4.7, 0.531, 11.614], [2.313, 3.588, 6.316], [0.058, 5.784, 8.091], [4.259, 6.481, 9.702], [1.161, 3.273, 12.755], [0.138, 5.9, 6.477], [1.889, 1.726, 8.548], [3.485, 5.314, 13.882], [4.656, 7.613, 8.658], [2.705, 6.098, 9.238], [9.508, 6.993, 17.231], [7.608, 4.255, 10.431], [2.177, 0.62, 5.872], [10.296, 10.442, 9.154], [6.497, 6.056, 12.202], [4.398, 6.691, 13.781], [7.359, 10.462, 12.102], [8.821, 9.131, 5.795], [3.919, 3.954, 6.225], [5.776, 3.847, 8.272], [0.394, 7.495, 6.127], [2.238, 0.575, 7.481], [6.264, 9.827, 5.612], [5.892, 9.914, 11.627], [7.304, 8.705, 6.24], [3.359, 1.33, 11.212], [1.109, 5.724, 9.495], [8.893, 0.999, 14.987], [8.858, 0.018, 9.883], [5.723, 8.635, 12.625], [2.447, 0.312, 15.656], [2.135, 3.945, 11.692], [7.601, 5.665, 6.323], [6.919, 4.729, 9.076], [8.744, 0.516, 11.421], [4.214, 7.115, 11.196], [7.612, 5.646, 7.945], [1.35, 4.272, 10.297], [9.173, 5.46, 5.876], [2.116, 0.734, 12.077], [2.057, 3.175, 7.864], [10.387, 9.056, 6.283], [0.848, 9.766, 10.245], [5.102, 0.3, 6.269], [5.258, 7.086, 12.422], [5.566, 8.991, 8.618], [7.492, 3.871, 13.253], [1.072, 9.954, 11.859], [7.606, 4.872, 11.981], [7.103, 7.134, 5.786], [5.595, 5.582, 9.753], [1.957, 2.213, 5.45], [9.948, 6.758, 11.994], [1.336, 4.87, 5.966], [5.945, 9.425, 10.107], [0.413, 6.658, 10.647], [3.429, 2.886, 11.681], [4.381, 4.063, 14.29], [2.997, 1.416, 9.667], [8.843, 7.919, 11.923], [0.87, 4.416, 16.24], [6.81, 9.424, 15.188], [5.303, 9.715, 20.389], [1.192, 7.256, 23.055], [8.228, 7.109, 20.965], [9.55, 1.039, 18.627], [8.192, 5.891, 24.531], [9.942, 4.591, 24.16], [4.695, 2.007, 23.058], [4.695, 5.888, 24.528], [9.846, 5.917, 20.465], [8.262, 1.822, 20.821], [3.415, 10.145, 17.322], [6.436, 8.052, 20.372], [6.44, 9.84, 24.157], [6.445, 4.595, 24.158], [2.612, 3.836, 17.301], [6.336, 0.869, 20.447], [6.441, 8.368, 22.766], [5.253, 1.141, 14.244], [1.192, 2.006, 23.06], [7.842, 2.87, 16.836], [1.191, 8.696, 24.581], [8.19, 0.638, 24.535], [2.88, 0.409, 20.459], [9.612, 0.205, 20.486], [9.94, 9.842, 24.158], [2.943, 3.117, 22.774], [9.943, 3.118, 22.772], [8.189, 8.697, 24.578], [4.696, 3.448, 24.585], [7.247, 6.82, 14.848], [1.236, 7.116, 20.925], [4.534, 1.65, 20.951], [1.34, 1.856, 20.793], [4.689, 0.638, 24.53], [9.942, 8.367, 22.768], [2.942, 8.369, 22.768], [1.133, 4.713, 20.259], [8.192, 7.256, 23.053], [3.016, 5.839, 20.432], [0.911, 9.797, 20.329], [4.691, 7.256, 23.054], [2.944, 4.591, 24.16], [0.093, 3.399, 17.897], [1.193, 5.887, 24.529], [2.705, 6.723, 18.736], [4.611, 3.542, 17.911], [9.658, 4.37, 15.1], [0.412, 6.495, 16.481], [1.451, 8.2, 19.086], [4.699, 7.001, 20.92], [8.193, 3.448, 24.585], [7.891, 9.756, 20.333], [9.94, 5.839, 22.573], [3.63, 4.049, 19.652], [8.192, 2.005, 23.06], [6.377, 2.299, 18.896], [1.192, 3.445, 24.588], [2.935, 0.59, 22.574], [0.987, 2.517, 15.329], [2.942, 5.84, 22.574], [9.938, 0.589, 22.575], [1.7, 3.154, 19.172], [4.692, 8.696, 24.581], [6.44, 0.59, 22.574], [8.459, 2.829, 18.765], [5.417, 10.054, 17.344], [1.189, 0.637, 24.532], [6.444, 5.84, 22.571], [6.445, 3.118, 22.771], [2.941, 9.843, 24.158], [5.522, 4.998, 17.005], [9.68, 2.747, 13.548], [1.711, 7.95, 14.879], [7.374, 4.728, 15.558], [0.142, 0.562, 16.412], [6.568, 0.973, 15.963], [8.452, 5.781, 17.195], [1.274, 9.272, 17.352], [10.033, 10.448, 12.349], [9.178, 5.301, 12.073], [0.106, 9.445, 14.886], [8.798, 4.424, 19.818], [6.464, 7.565, 18.53], [2.277, 5.524, 14.946], [3.152, 9.349, 19.176], [3.652, 8.383, 16.228], [10.063, 7.202, 18.797], [8.842, 2.077, 11.6], [5.857, 7.819, 16.523], [0.036, 6.974, 13.512], [3.358, 2.051, 14.528], [4.554, 2.067, 16.561], [8.599, 8.633, 14.106], [8.897, 8.324, 16.565]]}, "structure_after_r2SCAN": {"cell_angstrom": [10.5, 10.5, 30.0], "elements": "O O O O O O O O O O Si O O Si O Si O Si Si Si O O Si O Si Si O O O O O O O O O Si Si Si Si O O O O Si Si Si Si O O O O O O Si O Si Si Si O Si Si O O O Si O O O O O O O Hf O O Hf O O O Hf Hf O Hf O Hf Hf Hf Hf O Hf O O Hf O O O Hf Hf Hf O O O O O O O O O O O O Hf Hf O Hf Hf O O O Hf O O Hf O O O O O Hf O O O O O O Hf O O Hf O O O O Hf O Th Th Th Th Th O O O O O O O O O O O O Th O Th O Th O", "tags": "000000101001100110010111001110000001011111110011010100101011101010111111111211222211112211212122112222211112221211221211111121212122122122112222111111111111111111111111", "positions_angstrom": [[5.554, 1.892, 6.388], [6.562, 4.452, 5.88], [10.26, 9.547, 7.826], [0.335, 1.472, 8.944], [4.855, 10.169, 7.753], [3.696, 0.195, 5.412], [2.387, 1.664, 18.584], [0.95, 10.071, 5.499], [1.677, 8.956, 12.793], [6.982, 8.707, 7.854], [5.445, 3.518, 6.683], [2.651, 5.377, 12.362], [4.702, 0.643, 11.524], [2.313, 3.588, 6.316], [0.058, 5.784, 8.091], [4.218, 6.494, 9.702], [1.131, 3.346, 12.838], [0.138, 5.9, 6.477], [1.889, 1.726, 8.548], [3.253, 5.551, 13.88], [4.656, 7.613, 8.658], [2.645, 6.124, 9.272], [9.09, 7.28, 17.18], [7.576, 4.315, 10.452], [2.177, 0.62, 5.872], [10.296, 10.442, 9.154], [6.337, 6.144, 12.216], [4.21, 6.901, 13.768], [7.323, 10.556, 12.056], [8.821, 9.131, 5.795], [3.919, 3.954, 6.225], [5.776, 3.847, 8.272], [0.394, 7.495, 6.127], [2.238, 0.575, 7.481], [6.264, 9.827, 5.612], [5.851, 10.011, 11.571], [7.304, 8.705, 6.24], [3.339, 1.442, 11.225], [1.041, 5.76, 9.523], [8.571, 1.314, 14.906], [8.837, 0.066, 9.841], [5.644, 8.751, 12.586], [2.076, 0.607, 15.701], [2.044, 4.029, 11.712], [7.601, 5.665, 6.323], [6.919, 4.729, 9.076], [8.717, 0.614, 11.359], [4.138, 7.199, 11.162], [7.612, 5.646, 7.945], [1.24, 4.305, 10.32], [9.173, 5.46, 5.876], [2.073, 0.838, 12.054], [2.057, 3.175, 7.864], [10.387, 9.056, 6.283], [0.839, 9.78, 10.253], [5.102, 0.3, 6.269], [5.127, 7.211, 12.423], [5.566, 8.991, 8.618], [7.243, 3.921, 13.197], [1.032, 10.055, 11.859], [7.434, 4.966, 11.974], [7.103, 7.134, 5.786], [5.55, 5.577, 9.752], [1.957, 2.213, 5.45], [9.77, 6.869, 11.968], [1.336, 4.87, 5.966], [5.96, 9.457, 10.085], [0.271, 6.677, 10.649], [3.361, 3.009, 11.666], [4.15, 4.315, 14.333], [2.995, 1.468, 9.67], [8.635, 7.992, 11.807], [0.477, 4.689, 16.226], [6.527, 9.704, 15.039], [4.868, 10.108, 20.269], [0.727, 7.623, 23.004], [7.78, 7.462, 20.916], [9.077, 1.358, 18.542], [7.726, 6.257, 24.48], [9.477, 4.958, 24.108], [4.229, 2.374, 23.007], [4.229, 6.254, 24.476], [9.393, 6.258, 20.416], [7.826, 2.195, 20.755], [3.098, 10.406, 17.308], [5.985, 8.416, 20.327], [5.975, 10.206, 24.106], [5.98, 4.961, 24.107], [2.221, 4.106, 17.225], [5.879, 1.257, 20.406], [5.975, 8.734, 22.714], [4.773, 1.404, 14.15], [0.726, 2.372, 23.008], [7.395, 3.164, 16.765], [0.726, 9.063, 24.529], [7.725, 1.004, 24.483], [2.44, 0.746, 20.405], [9.155, 0.569, 20.432], [9.475, 10.208, 24.107], [2.478, 3.483, 22.722], [9.477, 3.484, 22.72], [7.724, 9.063, 24.526], [4.23, 3.814, 24.533], [6.968, 7.094, 14.732], [0.779, 7.467, 20.886], [4.082, 2.018, 20.911], [0.897, 2.209, 20.729], [4.223, 1.004, 24.478], [9.477, 8.733, 22.717], [2.477, 8.735, 22.716], [0.703, 5.052, 20.211], [7.726, 7.622, 23.001], [2.574, 6.178, 20.383], [0.447, 10.158, 20.261], [4.226, 7.622, 23.002], [2.478, 4.958, 24.109], [-0.319, 3.748, 17.869], [0.728, 6.253, 24.477], [2.241, 7.051, 18.694], [4.263, 3.867, 17.863], [9.284, 4.62, 15.053], [-0.015, 6.746, 16.434], [1.003, 8.532, 19.067], [4.235, 7.384, 20.874], [7.728, 3.815, 24.533], [7.45, 10.116, 20.315], [9.474, 6.205, 22.521], [3.208, 4.416, 19.576], [7.727, 2.371, 23.008], [5.928, 2.714, 18.884], [0.726, 3.812, 24.536], [2.469, 0.956, 22.522], [0.575, 2.744, 15.342], [2.477, 6.207, 22.522], [9.472, 0.956, 22.523], [1.31, 3.502, 19.128], [4.226, 9.062, 24.53], [5.974, 0.956, 22.522], [8.022, 3.177, 18.704], [5.111, 10.361, 17.23], [0.724, 1.003, 24.481], [5.978, 6.206, 22.519], [5.98, 3.485, 22.719], [2.475, 10.209, 24.107], [5.164, 5.305, 16.94], [9.469, 2.986, 13.507], [1.43, 8.18, 14.938], [7.0, 4.996, 15.463], [-0.255, 0.766, 16.398], [6.195, 1.258, 15.755], [7.991, 6.104, 17.127], [0.902, 9.495, 17.278], [9.981, 10.538, 12.291], [9.006, 5.398, 12.153], [-0.228, 9.654, 14.842], [8.354, 4.782, 19.744], [6.047, 7.89, 18.512], [2.003, 5.782, 14.9], [2.713, 9.658, 19.157], [3.362, 8.665, 16.218], [9.634, 7.507, 18.738], [8.793, 2.175, 11.53], [5.611, 8.14, 16.451], [-0.174, 7.182, 13.471], [2.914, 2.374, 14.579], [4.245, 2.375, 16.527], [8.324, 8.811, 13.982], [8.486, 8.628, 16.539]]}, "run_times": ["melt and quench of 2 cells with the learned potential PET-MAD, 64 runs (168 atoms): 2,776 to 5,001 s each on 4 vCPUs (AMD EPYC, Intel Xeon).", "r²SCAN relaxation, 127 runs (168 atoms): 162 to 802 s each on 16 vCPUs (AMD EPYC, Intel Xeon).", "HSE06 single point, 4 runs (168 atoms): 509 to 933 s each on 16 vCPUs (AMD EPYC, Intel Xeon)."]}